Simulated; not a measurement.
{"formula": "Ti2Pt2AlSb", "space_group": "I-42d", "property": "electric field gradients and quadrupole couplings", "method": {"name": "r²SCAN", "program": "dft", "known_error": "In our tests on 74 crystals, 83 quadrupole couplings of various elements lay typically 10% from the measured ones, and within 25% four times in five, though small ones can be far off."}, "notes": ["The gradients are for atoms at rest. Vzz is the tensor's principal value of largest size. A coupling is the size of eQVzz/h, for the isotope's tabulated quadrupole moment Q (Stone, IAEA, INDC(NDS)-0833, 2021).", "Spin–orbit coupling is left out, which can move the gradients at and beside Pt and Sb. In our tests it moved some heavy elements' by next to nothing, and Bi's in Bi₂Se₃ by over half.", "The remaining notes are on the crystal's structure and ground state.", "In an intermetallic compound, boride, carbide or silicide of a transition metal, the gap in r²SCAN can be too wide as well as too narrow.", "With spin–orbit coupling a gap in r²SCAN is usually too narrow, so it needn't be nearer the real one than the gap without."], "caution": "Some of these results are doubtful; see the notes after them.", "structure": {"cell": {"a": 6.091, "c": 12.174}, "sites": [["Ti", "8c", 0, 0, 0.2446], ["Pt", "8d", 0.2363, 0.25, 0.125], ["Al", "4a", 0, 0, 0], ["Sb", "4b", 0, 0, 0.5]], "relaxed_in": "r²SCAN", "starting_structure": "a calculated one from the Open Quantum Materials Database"}, "values": {"sites": {"Ti": {"Vzz_1e21_V_per_m2": -2.27, "asymmetry": 0.94, "isotope": "49Ti", "quadrupole_coupling_size_MHz": 13.6, "highest_NQR_line_MHz": 2.64}, "Pt": {"Vzz_1e21_V_per_m2": null}, "Al": {"Vzz_1e21_V_per_m2": -0.191, "asymmetry": 0.0, "isotope": "27Al", "quadrupole_coupling_size_MHz": 0.678, "highest_NQR_line_MHz": 0.203}, "Sb": {"Vzz_1e21_V_per_m2": 0.95, "asymmetry": 0.0, "Vzz_axis": "along c", "isotope": "121Sb", "quadrupole_coupling_size_MHz": 12.4, "highest_NQR_line_MHz": 3.73}}}, "ground_state": {"method": "r²SCAN", "program": "dft", "energy_above_hull_meV_per_atom": 0, "magnetic_order": "none"}, "notes_on_the_results": {"notes": ["In 10²¹ V/m², Vzz comes out as −17.2 (asymmetry 0.82) at Pt. That isn't given as a value, since it's what is left of large parts that cancel, on which our codes have disagreed.", "By Löwdin's projections, Sb's p orbital along the axis of Vzz holds 1.26 electrons, and the two across it 1.25 each on average. These counts move charge from anions to cations, so they compare only between sites with like neighbours, and to about 0.03 electron. In our tests an imbalance of under 0.2 electron followed the gradient poorly.", "Where the asymmetry is near 1, Vzz's sign and axis say little."]}, "run_times": {"this_property": ["r²SCAN single point with electric field gradients (12 atoms, 200 k-points): 29 s on 4 vCPUs (AMD EPYC).", "r²SCAN single point (12 atoms, 200 k-points): 24 s on 4 vCPUs (AMD EPYC).", "Together these used 3.5 vCPU-minutes."]}}